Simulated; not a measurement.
{"formula": "Pr3NbO4Cl6", "space_group": "P6_3/m", "property": "surface energy and band edges", "of": {"face": "(1 1 -2 0)", "termination": "Cl (out of OCl), with Cl at 0.30 Å, Cl at 0.59 Å, Cl (out of PrCl) at 1.17 Å, Pr (out of PrCl) at 1.34 Å, Pr at 2.41 Å, O (out of OCl) at 2.61 Å and OCl at 3.30 Å beneath it as cut"}, "method": {"name": "r²SCAN on a slab, with HSE06 for the band edges that are marked so", "program": "our DFT code", "known_error": "In our tests on ten faces, ionisation energies were on average 0.4 eV off in HSE06 and 0.8 in r²SCAN, and up to 1.1 and 1.7 too low (MgO), and seven faces' affinities 0.3 and 0.4 eV off on average, and up to 0.9 and 1.2; the surface energy is untested."}, "notes": ["The band edges are the crystal's own, and leave out the face's states in the gap.", "The cut isn't flat, but goes round some atoms.", "The cut breaks 13.6 Pr–Cl (3.02 to 3.27 Å) bonds per nm², for the two new faces together.", "The band edges leave out the 4f levels of Pr, which may really lie in the gap and set the ionisation energy or the affinity.", "The slab is bare and stoichiometric. A learned potential (PET-OMat) chose its cut and starting positions, from which r²SCAN relaxed it, with its middle held. A reconstruction may have been missed.", "The remaining notes are on the crystal's structure and ground state.", "Pr is calculated as trivalent, with its 4f electrons held in the core, so their moment and levels are left out. Its PAW file is pslibrary's, regenerated with an added f projector that was set by agreement with VASP.", "Pr's filled 4f level can really lie above the anions' bands, and narrow the gap greatly.", "The gap in r²SCAN is usually too narrow, unless a real 4f level lies inside it."], "structure": {"cell": {"a": 12.829, "c": 3.978}, "sites": [["Pr", "6h", 0.3966, 0.115, 0.25], ["Nb", "2c", "1/3", "2/3", 0.25], ["O", "2d", "2/3", "1/3", 0.25], ["O", "6h", 0.2012, 0.6925, 0.25], ["Cl", "6h", 0.1018, 0.2479, 0.25], ["Cl", "6h", 0.4445, 0.3734, 0.25]], "relaxed_in": "r²SCAN", "starting_structure": "a calculated one from the Materials Project", "slab": {"atoms": 84, "thickness_A": 19.2, "surface_cell": {"a": 3.98, "b": 22.22, "gamma": 90.0}}}, "values": {"surface_energy_J_per_m2": 0.35, "ionisation_energy_eV": 8.73, "electron_affinity_eV": 5.15, "ionisation_energy_hse06_eV": 9.33, "electron_affinity_hse06_eV": 4.85, "gap_at_face_eV": 3.24, "filled_surface_states_above_valence_top_eV": 0.34, "tensile_surface_stress_averaged_over_directions_N_per_m": 0.8, "outer_atoms_move_out_from_slab_middle_A": {"Cl": 0.29}}, "ground_state": {"method": "r²SCAN", "program": "our DFT code", "energy_above_hull_meV_per_atom": 9, "magnetic_order_without_4f_moments": "none"}, "run_times": {"this_property": ["The learned potential PET-OMat, first guess at the structure, which DFT may not use (28 atoms): 10 s on 4 vCPUs (AMD EPYC).", "The learned potential PET-OMat, screening and relaxations of candidate slabs, 4 runs: from 2.9 min (at most 128 atoms, 1 face) to 11 min (at most 128 atoms, 9 faces) on 16 vCPUs (AMD EPYC), summing to 25 min.", "Our DFT code, r²SCAN relaxation in a fixed cell, 5 runs (cell with vacuum): from 24 s (56 atoms, 10 k-points, 8 steps) to 47 s (84 atoms, 5 k-points, 6 steps) on 16 vCPUs, summing to 2.9 min.", "Our DFT code, r²SCAN single point, 6 runs (cell with vacuum): from 11 s (28 atoms, 12 k-points) to 41 s (84 atoms, 6 k-points) on 16 vCPUs (AMD EPYC), summing to 2.4 min.", "Our DFT code, r²SCAN single point, 4 runs (28 atoms): from 17 s (4 k-points, cell with vacuum) to 26 s (36 k-points) on 4 vCPUs (AMD EPYC), summing to 89 s.", "Our DFT code, r²SCAN single point with band energies, 2 runs (cell with vacuum): 44 s (56 atoms, 12 k-points, bands at 21 k-points) and 47 s (84 atoms, 6 k-points, bands at 15 k-points) on 16 vCPUs (AMD EPYC).", "Our DFT code, r²SCAN single point with band energies, 2 runs (28 atoms, bands at 1 k-point): 12 s (20 k-points) and 16 s (24 k-points) on 4 vCPUs (AMD EPYC).", "Our DFT code, HSE06 single point with band energies (28 atoms, 20 k-points, bands at 2 k-points): 2.3 min on 16 vCPUs (AMD EPYC).", "Our DFT code, HSE06 single point, 2 runs (4 k-points, cell with vacuum): 4.0 min (28 atoms) and 27 min (56 atoms) on 16 vCPUs (AMD EPYC).", "Together these used 17 vCPU-hours.", "These runs were for 3 cuts of its faces together."]}}